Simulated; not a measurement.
{"title": "Si₃H₈(g) → Si₂H₅* + SiH₃*, at whichever two nearby dimer atoms give the lowest path (bare Si and bare Si) on Si(001)-2×1", "sort": "dissociative adsorption", "process": "epitaxy on Si from the vapour, or its doping, pretreatment or contamination", "equation": "Si₃H₈(g) → Si₂H₅* + SiH₃*", "surface": "Si(001)-2×1: rows of dimers, eight to a cell. It is clean. The site is whichever two nearby dimer atoms give the lowest path (Si and Si), which are bare. In the equation, * marks a group on the surface.", "molecules": ["trisilane"], "series": [{"series": "dissociative adsorption, as the reaction changes (crystal: Si; face: (001)-2×1; cover of the other sites: none; at whichever two nearby dimer atoms give the lowest path (bare Si and bare Si))", "what_changes": "the reaction", "here": "Si₃H₈(g) → Si₂H₅* + SiH₃*"}, {"series": "dissociative adsorption, as the crystal changes (reaction: Si₃H₈(g) → Si₂H₅* + SiH₃*; face: (001)-2×1; cover of the other sites: none; site: whichever two nearby dimer atoms give the lowest path)", "what_changes": "the crystal", "here": "Si, at whichever two nearby dimer atoms give the lowest path (bare Si and bare Si)"}], "method": {"slab": "The slab has 7 atomic layers, and was built at the bulk's r²SCAN+rVV10 lattice constants. Its lowest two layers are held, as is the underside's ending of H. The top's reconstruction and cover were chosen, and weren't tested against others. For this record DFT relaxed all but the 64 held atoms of the slab's 144 (Si₁₁₂H₃₂), in a periodic cell of 15.37 by 15.37 Å at 90° (2.36 nm²) that is 27.5 Å high.", "dft": "Plane-wave PAW DFT in our DFT code, with a cutoff of 510 eV (around which the plane waves fade out), the single k-point (0.25, 0.25), Gaussian smearing of 0.02 eV and a dipole correction. Each gas is one molecule in a box, at the same cutoff. Structures were converged on r²SCAN+rVV10's own forces, to 0.03 eV/Å unless a doubt says otherwise, by our optimiser, in which a learned potential only chooses the next point. Each energy is then a single point with a search for lower electronic states, magnetic ones included. The values in HSE06-D3(BJ), rev-vdW-DF2 and RPBE are such single points on r²SCAN+rVV10's structures, and not those methods' own minima or saddles. RPBE has no dispersion term, so can put a state that dispersion binds, as it does a large adsorbed molecule, far too high.", "search": "Paths were searched with the potential PET-MAD (PET-MAD-S 1.6, learned from r²SCAN without spin), with D3(BJ) added. From 10 choices of reacting atoms it relaxed 112 poses with the bonds half made, tried to climb from 22 of them to saddles, and drove the bonds from 26 other starts, and found 4 paths, repeats included. The choices were of these sorts: the two halves go to the two atoms of one dimer; the two halves go to neighbouring atoms of two dimers in one row; the two halves go to facing atoms of two dimer rows; the two halves go to opposite ends of two neighbouring dimers. 4 of the lowest paths were then tried in DFT. The record gives one that runs downhill from the gas if there is one, and otherwise the lowest, preferring those without side reactions. Each saddle has a negative curvature in DFT, and was followed down on both sides. A lower path, or another reaction altogether, may exist. Any barrier between the gas and the path's start wasn't searched for in DFT.", "zero_point_terms": "They are harmonic, from the vibrations of 17 atoms at and around the reacting bonds, with all the others held. Each is for r²SCAN+rVV10's own states, and needn't suit a method whose value is between others.", "warnings": "The optimiser's points go through the program's interface for dynamics, which can warn of a trajectory's energy whenever the search jumps to an unrelated structure. A real change of electronic state at a given structure shows against its single point, and is then listed as a doubt."}, "known_errors": ["This sort of step missed our check against measurements. Against 3 measured activation energies of hydrides' and HCl's sticking on Si(001) and Ge(001), with zero-point terms added and the lowest of our mechanisms for each, r²SCAN+rVV10 was off by 0.33 eV on average (98% of their mean size), and too low in each. On the same structures the error was 0.26 eV (77%) in HSE06-D3(BJ), 0.21 eV (62%) in rev-vdW-DF2, 0.19 eV (57%) in RPBE. An apparent activation energy of sticking is only a rough measure of the saddle's energy from the gas.", "In 94 random steps of this kind, a second search with two to four times the tries found a path more than 0.1 eV lower, or one with no barrier, in 6, where barriers averaged 1.0 eV. Six slower ones hadn't ended, and neither search can find a mechanism that wasn't among its routes.", "On our structures, mostly of non-metals, VASP's single points repeated 133 of r²SCAN+rVV10's barriers to 0.008 eV on average (1% of their mean size), and 159 reaction energies to 0.012 eV (1%). A finer k-mesh moved such values by under 0.01 eV on average (under 1%), and by 0.17 eV at most.", "Energies are electronic ones, extrapolated to no smearing, with no zero-point, thermal or entropy terms and no spin–orbit coupling. They hold for this slab and coverage, and the slab's size wasn't varied for this case."], "doubts": ["Some of these results are doubtful; see the notes after them."], "reacting_bonds": {"site_and_mechanism": "the two halves go to the two atoms of one dimer", "bonds_to_form": ["Si145–Si11", "Si146–Si12"], "bonds_to_break": ["Si145–Si146"]}, "outcome": "One saddle was found on the path.", "values": [{"quantity": "barrier", "definition": "The energy of the saddle less that of the path's start.", "eV": {"r²SCAN+rVV10": 0.65, "HSE06-D3(BJ)": 0.56, "rev-vdW-DF2": 0.67, "RPBE": 0.76}, "agreement": "The slab's 3 methods with dispersion span 0.11 eV, or 17% of r²SCAN+rVV10's value.", "zero_point_term_to_add_eV": {"r²SCAN+rVV10": 0.01}}, {"quantity": "saddle's energy from the gas"}, {"quantity": "reverse barrier", "definition": "The energy of the saddle less that of the path's end.", "eV": {"r²SCAN+rVV10": 2.68, "HSE06-D3(BJ)": 2.56, "rev-vdW-DF2": 2.48, "RPBE": 2.66}, "agreement": "The slab's 3 methods with dispersion span 0.20 eV, or 7% of r²SCAN+rVV10's value.", "zero_point_term_to_add_eV": {"r²SCAN+rVV10": -0.02}}, {"quantity": "largest rise", "definition": "Each method's own largest rise from one state to a later one, between the reactants and the products, among the states that it calculated. In r²SCAN+rVV10 it's from the path's start to the saddle.", "eV": {"r²SCAN+rVV10": 0.65, "HSE06-D3(BJ)": 0.56, "rev-vdW-DF2": 0.67, "RPBE": 0.95}, "agreement": "The slab's 3 methods with dispersion span 0.11 eV, or 17% of r²SCAN+rVV10's value.", "zero_point_term_to_add_eV": {"r²SCAN+rVV10": 0.01}}, {"quantity": "adsorption energy", "definition": "The energy of the path's start less that of the reactants apart. It's negative where the gas binds, before it reacts. Only places near the reacting sites were searched.", "eV": {"r²SCAN+rVV10": -0.78, "HSE06-D3(BJ)": -1.05, "rev-vdW-DF2": -0.78, "RPBE": 0.2}, "agreement": "The slab's 3 methods with dispersion agree on the sign, and span 0.27 eV, or 35% of r²SCAN+rVV10's value. RPBE, without dispersion, has the opposite sign to r²SCAN+rVV10.", "zero_point_term_to_add_eV": {"r²SCAN+rVV10": 0.0}}, {"quantity": "reaction energy", "definition": "The energy of the path's end less that of the reactants apart. It's negative where the step releases energy. The product is the minimum in which this path ends, and may not be the lowest.", "eV": {"r²SCAN+rVV10": -2.81, "HSE06-D3(BJ)": -3.04, "rev-vdW-DF2": -2.6, "RPBE": -1.7}, "agreement": "The slab's 3 methods with dispersion agree on the sign, and span 0.44 eV, or 16% of r²SCAN+rVV10's value. RPBE, without dispersion, has the same sign as r²SCAN+rVV10.", "zero_point_term_to_add_eV": {"r²SCAN+rVV10": 0.04}}], "rate_constants": {"about": "log₁₀ of rates in s⁻¹ over one saddle at one site, by harmonic transition-state theory. Each takes its method's energies, and r²SCAN+rVV10's quantum vibrations of the atoms that the zero-point terms cover, with those under 50 cm⁻¹ raised to that. The spread is that of the methods with dispersion. It isn't the whole error, since tunnelling, other paths, anharmonic motion and the other atoms' entropy are left out. None is given where a barrier is too low for the theory, or from a molecule that the method binds by under 3kT. They haven't been checked against measurements, and aren't rates of growth or etching.", "tables": [{"of": "From the gas over the saddle. It's for a free site and an ideal gas at 1 Torr, and holds while adsorbed molecules mostly desorb again. None is given where they would mostly fill the site.", "rates": [{"celsius": 400, "log10_per_second": {"r²SCAN+rVV10": 0.7, "HSE06-D3(BJ)": 3.4, "rev-vdW-DF2": 0.6, "RPBE": -7.4}, "spread_in_decades": 2.8}, {"celsius": 600, "log10_per_second": {"r²SCAN+rVV10": 0.7, "HSE06-D3(BJ)": 2.8, "rev-vdW-DF2": 0.6, "RPBE": -5.5}, "spread_in_decades": 2.2}, {"celsius": 800, "log10_per_second": {"r²SCAN+rVV10": 0.7, "HSE06-D3(BJ)": 2.4, "rev-vdW-DF2": 0.7, "RPBE": -4.3}, "spread_in_decades": 1.7}, {"celsius": 1000, "log10_per_second": {"r²SCAN+rVV10": 0.8, "HSE06-D3(BJ)": 2.2, "rev-vdW-DF2": 0.7, "RPBE": -3.5}, "spread_in_decades": 1.5}]}, {"of": "From the path's start over the saddle. The molecule can desorb instead, so this doesn't rank gases by how readily they react.", "rates": [{"celsius": 400, "log10_per_second": {"r²SCAN+rVV10": 7.4, "HSE06-D3(BJ)": 8.0, "rev-vdW-DF2": 7.2, "RPBE": null}, "spread_in_decades": 0.8}, {"celsius": 600, "log10_per_second": {"r²SCAN+rVV10": 8.5, "HSE06-D3(BJ)": 9.0, "rev-vdW-DF2": 8.4, "RPBE": null}, "spread_in_decades": 0.6}, {"celsius": 800, "log10_per_second": {"r²SCAN+rVV10": 9.2, "HSE06-D3(BJ)": 9.6, "rev-vdW-DF2": 9.1, "RPBE": null}, "spread_in_decades": 0.5}, {"celsius": 1000, "log10_per_second": {"r²SCAN+rVV10": 9.7, "HSE06-D3(BJ)": 10.0, "rev-vdW-DF2": 9.6, "RPBE": null}, "spread_in_decades": 0.4}]}, {"of": "Backwards from the path's end over the saddle.", "rates": [{"celsius": 400, "log10_per_second": {"r²SCAN+rVV10": -7.2, "HSE06-D3(BJ)": -6.3, "rev-vdW-DF2": -5.7, "RPBE": -7.0}, "spread_in_decades": 1.5}, {"celsius": 600, "log10_per_second": {"r²SCAN+rVV10": -2.6, "HSE06-D3(BJ)": -1.9, "rev-vdW-DF2": -1.4, "RPBE": -2.5}, "spread_in_decades": 1.2}, {"celsius": 800, "log10_per_second": {"r²SCAN+rVV10": 0.3, "HSE06-D3(BJ)": 0.9, "rev-vdW-DF2": 1.2, "RPBE": 0.4}, "spread_in_decades": 0.9}, {"celsius": 1000, "log10_per_second": {"r²SCAN+rVV10": 2.3, "HSE06-D3(BJ)": 2.8, "rev-vdW-DF2": 3.1, "RPBE": 2.4}, "spread_in_decades": 0.8}]}]}, "notes": ["A separate search over sites and conformers found no product of this equation alone that lies more than 0.05 eV below this path's.", "The first path began above the adsorbed complex, and had its top at +0.31 eV from the reactants apart in r²SCAN+rVV10. So the potential also drove the step's bonds from that complex, and DFT tried the lowest of those paths. This record gives the second path. The first's last energy is -2.46 eV.", "HSE06-D3(BJ)'s values are less sure, since the program warned of the surface before the step, the path's start, the saddle and the path's end (dispersion reference change)."], "states": {"about": "All of these are r²SCAN+rVV10's, unless a key names another method. An atom's number is its place in the cell, and a bonded neighbour is any atom within about 1.3 times the sum of the covalent radii, which at a saddle can be a mere contact. Energies count from the surface before the step, with any arriving gas far away. An imaginary wavenumber is from DFT's curvature along a direction that the optimiser's model gave, so its size is a lower limit. Stiff vibrations are the harmonic ones above 1300 cm⁻¹, of the atoms around the reacting bonds alone. Bader's charges are left out where their basins were doubtful, and on a slab with covalent bonds between like atoms, where their signs can mislead. Löwdin's are on another scale, and are too positive by the electrons that their orbitals miss, as their mean shows. A slab's gap and edges are those of the whole thin slab at its k-points, surface states and underside included, so they aren't the material's own. Those points omit Γ, so they can overstate even the slab's gap, and serve only to compare states. Where a molecule has no bound empty level, its LUMO is a state of its box. The dipole is the whole cell's, and is positive where its positive end is on top.", "in_order": [{"state": "the surface before the step", "is": "a minimum", "bonded_neighbours_Å": {"Si11": "Si12 2.34, Si23 2.39, Si27 2.39", "Si12": "Si24 2.33, Si28 2.33, Si11 2.34"}, "loewdin_charges_e": {"Si11": -0.12, "Si12": 0.24, "mean of all atoms": 0.04}, "gap_eV": {"r²SCAN+rVV10": 0.58, "HSE06-D3(BJ)": 0.96}, "band_edges_from_the_vacuum_eV": {"r²SCAN+rVV10": {"highest_filled": -5.34, "lowest_empty": -4.76}, "HSE06-D3(BJ)": {"highest_filled": -5.51, "lowest_empty": -4.55}}, "dipole_e_Å": -0.33}, {"state": "the arriving gas", "is": "a molecule of Si₃H₈", "lengths_Å": {"Si145–Si146": 2.34}, "stiff_vibrations_per_cm": [2191, 2198, 2209, 2213, 2217, 2218, 2220, 2222], "bonded_neighbours_Å": {"Si145": "H155 1.49, H154 1.49, Si146 2.34, Si150 2.34", "Si146": "H147 1.48, H149 1.49, H148 1.49, Si145 2.34"}, "loewdin_charges_e": {"Si145": 0.24, "Si146": 0.4, "mean of all atoms": 0.05}, "homo_lumo_gap_eV": {"r²SCAN+rVV10": 6.35, "HSE06-D3(BJ)": 6.88}}, {"state": "the path's start", "is": "a minimum", "energy_eV": -0.78, "lengths_Å": {"Si145–Si11": 4.61, "Si146–Si12": 4.56, "Si145–Si146": 2.35}, "stiff_vibrations_per_cm": [1877, 2198, 2203, 2205, 2213, 2216, 2227, 2229], "bonded_neighbours_Å": {"Si11": "Si27 2.40, Si23 2.40, Si12 2.40", "Si12": "H155 1.77, Si24 2.35, Si28 2.35, Si11 2.40", "Si145": "H154 1.49, H155 1.56, Si146 2.35, Si150 2.35", "Si146": "H147 1.48, H148 1.48, H149 1.49, Si145 2.35"}, "loewdin_charges_e": {"Si11": -0.16, "Si12": 0.25, "Si145": 0.34, "Si146": 0.4, "mean of all atoms": 0.04}, "gap_eV": {"r²SCAN+rVV10": 0.59, "HSE06-D3(BJ)": 0.97}, "dipole_e_Å": 0.05, "other_bonds_since_the_reactants": "Si12–H155 formed"}, {"state": "the saddle", "is": "a saddle", "energy_eV": -0.13, "lengths_Å": {"Si145–Si11": 3.65, "Si146–Si12": 2.64, "Si145–Si146": 2.51}, "angles_deg": {"Si146–Si145–Si11": 86, "Si145–Si146–Si12": 64}, "imaginary_wavenumber_per_cm": 126, "stiff_vibrations_per_cm": [2158, 2171, 2190, 2194, 2200, 2209, 2226, 2232], "bonded_neighbours_Å": {"Si11": "Si27 2.39, Si23 2.41, Si12 2.43", "Si12": "Si24 2.39, Si28 2.41, Si11 2.43, Si146 2.64, Si145 2.72", "Si145": "H155 1.48, H154 1.49, Si150 2.35, Si146 2.51, Si12 2.72", "Si146": "H147 1.48, H148 1.48, H149 1.49, Si145 2.51, Si12 2.64"}, "loewdin_charges_e": {"Si11": -0.16, "Si12": 0.12, "Si145": 0.34, "Si146": 0.46, "mean of all atoms": 0.04}, "gap_eV": {"r²SCAN+rVV10": 0.57, "HSE06-D3(BJ)": 0.94}, "dipole_e_Å": 0.05}, {"state": "the path's end", "is": "a minimum", "energy_eV": -2.81, "lengths_Å": {"Si145–Si11": 2.34, "Si146–Si12": 2.34, "Si145–Si146": 4.21}, "stiff_vibrations_per_cm": [1778, 2172, 2193, 2198, 2208, 2213, 2213, 2252], "bonded_neighbours_Å": {"Si11": "Si145 2.34, Si23 2.36, Si27 2.37, Si12 2.41", "Si12": "Si146 2.34, Si24 2.37, Si28 2.37, Si11 2.41", "Si145": "H154 1.49, H155 1.49, Si11 2.34, Si150 2.35", "Si146": "H148 1.49, H147 1.49, H149 1.49, Si12 2.34"}, "loewdin_charges_e": {"Si11": 0.04, "Si12": 0.01, "Si145": 0.26, "Si146": 0.4, "mean of all atoms": 0.04}, "gap_eV": {"r²SCAN+rVV10": 0.64, "HSE06-D3(BJ)": 1.02}, "dipole_e_Å": 0.06, "other_bonds_since_the_reactants": "Si7–H151 formed"}]}, "structures": {"about": "Positions in Å of the reacting groups and the atoms that hold them, with the vacuum along +z. The slab is periodic in its plane, so two bonded atoms may be printed a cell apart. The minima and saddles are r²SCAN+rVV10's.", "the path's start": "Si7 8.67 3.85 14.52; Si11 8.31 7.68 15.32; Si12 10.63 7.69 14.69; Si23 7.80 5.89 13.81; Si24 11.41 5.68 13.78; Si27 7.80 9.48 13.81; Si28 11.41 9.70 13.78; Si145 12.35 7.67 17.54; Si146 13.56 9.68 17.56; H147 12.78 10.71 18.29; H148 13.84 10.16 16.18; H149 14.84 9.43 18.26; Si150 13.58 5.67 17.55; H151 12.83 4.64 18.31; H152 14.87 5.95 18.24; H153 13.85 5.18 16.17; H154 11.31 7.66 18.60; H155 11.47 7.67 16.25", "the saddle": "Si7 8.66 3.85 14.50; Si11 8.26 7.73 15.35; Si12 10.65 7.69 14.91; Si23 7.80 5.91 13.84; Si24 11.41 5.71 13.80; Si27 7.78 9.50 13.81; Si28 11.39 9.69 13.80; Si145 11.07 6.45 17.30; Si146 12.18 8.65 16.83; H147 11.33 9.82 17.16; H148 13.29 8.93 15.89; H149 12.83 8.18 18.09; Si150 12.95 5.08 17.64; H151 12.54 3.75 18.15; H152 13.80 5.76 18.65; H153 13.74 4.93 16.39; H154 10.60 7.14 18.53; H155 9.90 5.74 16.74", "the path's end": "Si7 8.66 3.85 14.69; Si11 8.47 7.63 14.96; Si12 10.87 7.66 14.98; Si23 7.83 5.78 13.65; Si24 11.41 5.69 13.79; Si27 7.79 9.57 13.78; Si28 11.40 9.65 13.81; Si145 7.40 7.14 16.98; Si146 11.57 7.66 17.21; H147 11.17 8.94 17.86; H148 13.05 7.51 17.30; H149 10.92 6.54 17.95; Si150 7.73 4.88 17.55; H151 7.76 3.99 16.27; H152 6.59 4.28 18.29; H153 9.02 4.58 18.22; H154 7.83 7.94 18.16; H155 5.93 7.30 16.81"}, "notes_on_the_results": {"doubts": ["Another proposed path, which might be lower, came to nothing in DFT. It reacted in another way first."]}, "run_times": ["relaxations with the learned potential PET-MAD and D3(BJ) (144 atoms): 34 s on 8 vCPUs (AMD EPYC).", "r²SCAN+rVV10 relaxation in our DFT code, with the learned potential PET-MAD choosing the steps, 13 runs (144 to 158 atoms): 44 to 913 s each on 16 vCPUs (AMD EPYC, Intel Xeon).", "r²SCAN+rVV10 single point in our DFT code, with a search for lower electronic states, 18 runs (144 to 155 atoms): 110 to 694 s each on 16 vCPUs (AMD EPYC, AMD EPYC 9755, Intel Xeon, Intel Xeon 6975P-C).", "search for the step's paths with the learned potential PET-MAD and D3(BJ) (155 atoms): 10,959 s on 16 vCPUs (AMD EPYC).", "r²SCAN+rVV10 relaxation of a molecule in our DFT code, with the learned potential PET-MAD choosing the steps (11 atoms): 22 s on 8 vCPUs (AMD EPYC).", "r²SCAN+rVV10 single point of a molecule in our DFT code, with a search for lower electronic states (11 atoms): 31 s on 8 vCPUs (AMD EPYC).", "r²SCAN+rVV10 search for saddles and their ends in our DFT code, with the learned potential PET-MAD choosing the steps, 3 runs (155 atoms): 1,942 to 31,455 s each on 16 vCPUs (AMD EPYC, AMD EPYC 9755).", "rev-vdW-DF2 single point of a molecule in our DFT code, with a search for lower electronic states (11 atoms): 13 s on 8 vCPUs (AMD EPYC).", "RPBE single point of a molecule in our DFT code, with a search for lower electronic states (11 atoms): 8 s on 8 vCPUs (AMD EPYC).", "HSE06-D3(BJ) single point of a molecule in our DFT code, with a search for lower electronic states (11 atoms): 28 s on 8 vCPUs (AMD EPYC).", "rev-vdW-DF2 single point in our DFT code, with a search for lower electronic states, 2 runs (144 to 155 atoms): 59 to 90 s each on 16 vCPUs (AMD EPYC).", "RPBE single point in our DFT code, with a search for lower electronic states, 2 runs (144 to 155 atoms): 51 to 54 s each on 16 vCPUs (AMD EPYC).", "HSE06-D3(BJ) single point in our DFT code, with a search for lower electronic states (144 atoms): 22 s on one H200.", "rev-vdW-DF2 single points on 3 structures in our DFT code, with a search for lower electronic states, 2 runs (155 atoms): 337 to 737 s each on 16 vCPUs (Intel Xeon, Intel Xeon 6975P-C).", "RPBE single points on 3 structures in our DFT code, with a search for lower electronic states, 2 runs (155 atoms): 459 to 601 s each on 16 vCPUs (AMD EPYC, AMD EPYC 9755).", "HSE06-D3(BJ) single points on 3 structures in our DFT code, with a search for lower electronic states (155 atoms): 6,193 s on 16 vCPUs (Intel Xeon).", "r²SCAN+rVV10 force constants by finite differences in our DFT code, 8 runs (144 to 155 atoms): 368 to 4,227 s each on 16 vCPUs (AMD EPYC, AMD EPYC 9755, Intel Xeon 6975P-C).", "r²SCAN+rVV10 force constants by finite differences in our DFT code (11 atoms): 328 s on 8 vCPUs (AMD EPYC).", "search for paths from the adsorbed complex with the learned potential PET-MAD and D3(BJ) (155 atoms): 5,121 s on 8 vCPUs (AMD EPYC 9755).", "r²SCAN+rVV10 search for a saddle in our DFT code, with the learned potential PET-MAD choosing the steps (155 atoms): 370 s on 16 vCPUs (AMD EPYC 9755).", "HSE06-D3(BJ) single points on 3 structures in our DFT code, with a search for lower electronic states (155 atoms): 72 s on one H100.", "search for the lowest product with the learned potential PET-MAD and D3(BJ) (155 atoms): 664 s on 16 vCPUs (AMD EPYC).", "HSE06-D3(BJ) single point in our DFT code, with a search for lower electronic states (155 atoms): 709 s on 16 vCPUs (Intel Xeon)."]}